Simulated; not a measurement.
{"formula": "Sr2PbS3", "space_group": "Immm", "property": "refractive index and optical absorption", "method": {"name": "r²SCAN with spin–orbit coupling, by independent particles, with the shift that would give HSE06's gap without the coupling, and without excitons, local fields or phonons", "program": "dft", "known_error": "In our tests it missed 15 measured gaps of compounds of Tl, Pb or Bi by 0.4 eV on average, mostly too low, and eight refractive indices were 4% too high."}, "notes": ["Each transition is smeared by 0.1 eV, which limits how well an onset is placed.", "The remaining notes are on the crystal's structure and ground state.", "The gap in r²SCAN+rVV10 is typically 20 to 30% too narrow, by our tests.", "With spin–orbit coupling a gap in r²SCAN+rVV10 is usually too narrow, so it needn't be nearer the real one than the gap without."], "structure": {"cell": {"a": 4.239, "b": 5.985, "c": 12.743}, "sites": [["Sr", "4i", 0, 0, 0.3345], ["Pb", "2a", 0, 0, 0], ["S", "2d", 0.5, 0, 0.5], ["S", "4j", 0.5, 0, 0.168]], "relaxed_in": "r²SCAN+rVV10", "starting_structure": "a calculated one from the Open Quantum Materials Database"}, "values": {"refractive_index_at_long_wavelengths": 2.56, "electronic_permittivity": 6.55, "refractive_index_at_589_nm": 2.97, "refractive_index_at_589_nm_by_polarisation": {"along a": 2.67, "along b": 3.5, "along c": 2.65}, "birefringence_at_long_wavelengths": 0.288, "birefringence_at_589_nm": 0.85, "abbe_number": null, "onset_of_direct_absorption_at_1_per_μm_eV": 2.33, "onset_above_band_gap_eV": 0.0, "onset_of_direct_absorption_at_10_per_μm_eV": 2.45, "direct_absorption_at_589_nm_per_μm": 0, "efficiency_of_an_ideal_solar_cell_0.5_μm_thick_by_direct_absorption_percent": 15.8}, "ground_state": {"method": "r²SCAN+rVV10", "program": "dft", "energy_above_hull_meV_per_atom": 9, "magnetic_order": "none"}, "notes_on_the_results": {"notes": ["Every transition is moved up by 0.30 eV, which without the coupling would make the least direct gap 2.94 eV, as in HSE06. The coupling narrows r²SCAN's least direct gap by 0.62 eV, to 2.03 eV, which the shift makes 2.33 eV. It narrows r²SCAN's band gap by 0.54 eV, and the same change turns the 2.87 eV in HSE06 into 2.33 eV.", "Some polarisation reaches 1 per μm at 2.33 eV, and at 2.43 eV all of them do, a spread of 0.10 eV. By axis, it is first reached at 2.42 eV along a, 2.33 eV along b and 2.43 eV along c.", "Up to 9 eV, the mean ε₂, smoothed by 0.1 eV, has peaks of 6.8 at 2.7 eV and 10 at 5.6 eV.", "The mean index rises by 0.7277 from 656 to 486 nm, for an Abbe number of 2.7, which doesn't count, since the crystal absorbs at or near those wavelengths.", "Sunlight (AM1.5G) offers 8.5 mA/cm² above the band gap of 2.33 eV, of which a film 500 nm thick on a mirror, with no reflection at its front, absorbs 8.5. With only the radiative loss of a perfect absorber with that gap, a film's efficiency would be 15.8%.", "Without the coupling, by the same functional and shift, absorption would reach 1 per μm at 2.94 eV, which is 0.07 eV above its band gap of 2.87 eV; the spread between polarisations would be 0.85 eV; the index at 589 nm would be 2.71; the Abbe number would be 6.8; a film's efficiency would be 5.2%."]}, "run_times": {"this_property": ["r²SCAN single point, 2 runs (6 atoms): 5 s (72 k-points) and 9 s (240 k-points) on 4 vCPUs (Intel Xeon).", "r²SCAN single point with band energies, 2 runs (6 atoms, 72 k-points): 9 s (bands at 29 k-points) and 11 s (bands at 80 k-points) on 4 vCPUs (Intel Xeon).", "HSE06 single point with band energies (6 atoms, 72 k-points, bands at 4 k-points): 13 s on 16 vCPUs (Intel Xeon).", "r²SCAN+SOC single point with band energies (6 atoms, 72 k-points, with a search for the band edges over many further k-points): 8 s on 16 vCPUs (Intel Xeon).", "r²SCAN+SOC single point with independent-particle optics (6 atoms, 135 k-points, 8,640-point k-mesh for the optics, 132 bands): 8.5 min on 16 vCPUs (Intel Xeon).", "r²SCAN single point with independent-particle optics (6 atoms, 135 k-points, 8,640-point k-mesh for the optics, 66 bands): 53 s on 16 vCPUs (Intel Xeon).", "r²SCAN single point with independent-particle optics (6 atoms, 120 k-points, 60-point k-mesh for the optics, 66 bands, k·p interpolation between the k-points): 42 s on 4 vCPUs (Intel Xeon).", "Together these used 2.7 vCPU-hours."]}}